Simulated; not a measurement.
{"formula": "Mg5PdCu4", "space_group": "P4/mmm", "property": "electric field gradients and quadrupole couplings", "method": {"name": "r²SCAN", "program": "our DFT code", "known_error": "In our tests on 74 crystals, 83 quadrupole couplings of various elements lay typically 10% from the measured ones, and within 25% four times in five, though small ones can be far off."}, "notes": ["The gradients are for atoms at rest. Vzz is the tensor's principal value of largest size. A coupling is the size of eQVzz/h, for the isotope's tabulated quadrupole moment Q (Stone, IAEA, INDC(NDS)-0833, 2021). A site's number counts its element's sites in the structure's order.", "The gradient at Pd is what is left of large parts that cancel. In our repeats of gradients over 0.3 × 10²¹ V/m² that passed our other checks, our DFT code's and VASP's sizes differed by over a quarter at 3 of 36 sites of Pd and 12 of 55 of Pt."], "caution": "Some of these results are doubtful; see the notes after them.", "structure": {"cell": {"a": 3.133, "c": 15.601}, "sites": [["Mg", "1a", 0, 0, 0], ["Mg", "2g", 0, 0, 0.199], ["Mg", "2g", 0, 0, 0.399], ["Pd", "1d", 0.5, 0.5, 0.5], ["Cu", "2h", 0.5, 0.5, 0.0993], ["Cu", "2h", 0.5, 0.5, 0.2981]], "relaxed_in": "r²SCAN", "starting_structure": "a calculated one from the Alexandria database"}, "values": {"sites": {"Mg1": {"Vzz_1e21_V_per_m2": -0.03}, "Mg2": {"Vzz_1e21_V_per_m2": -0.04}, "Mg3": {"Vzz_1e21_V_per_m2": -0.05, "asymmetry": 0.0, "isotope": "25Mg", "quadrupole_coupling_size_MHz": 0.238, "highest_NQR_line_MHz": 0.071}, "Pd": {"Vzz_1e21_V_per_m2": 1.61, "asymmetry": 0.0, "isotope": "105Pd", "quadrupole_coupling_size_MHz": 25.7, "highest_NQR_line_MHz": 7.72}, "Cu1": {"Vzz_1e21_V_per_m2": 0.05, "asymmetry": 0.0, "Vzz_axis": "along c", "isotope": "63Cu", "quadrupole_coupling_size_MHz": 0.281, "highest_NQR_line_MHz": 0.14}, "Cu2": {"Vzz_1e21_V_per_m2": -0.15, "asymmetry": 0.0, "Vzz_axis": "along c", "isotope": "63Cu", "quadrupole_coupling_size_MHz": 0.814, "highest_NQR_line_MHz": 0.407}}}, "ground_state": {"method": "r²SCAN", "program": "our DFT code", "energy_above_hull_meV_per_atom": 52, "magnetic_order": "none"}, "notes_on_the_results": {"notes": ["At Cu1, a coarser mesh of k-points changes the gradient by 64%.", "At Cu2, a coarser mesh of k-points changes the gradient by 20%.", "By Löwdin's projections, Cu1's d orbitals hold 9.86 electrons, and dxy + dx²−y² − (dxz + dyz)/2 − dz² is 0.00, with z along the axis of Vzz; Cu2's d orbitals hold 9.86 electrons, and dxy + dx²−y² − (dxz + dyz)/2 − dz² is 0.00, with z along the axis of Vzz. These counts move charge from anions to cations, so they compare only between sites with like neighbours, and to about 0.03 electron. A positive imbalance makes Vzz more positive, but uneven p orbitals, which aren't counted, often outweigh it.", "At Mg1, Mg2, Mg3 and Pd, a coarser mesh of k-points may change the gradient by up to a quarter, or by 0.04 × 10²¹ V/m² where it is small.", "At Mg1 the asymmetry comes out as 0.00, and 25Mg's coupling and highest NQR line as 0.167 and 0.05 MHz. Only Vzz is given as a value, and it shows only that the gradient is near zero, since in a metal so small a one may be mostly the k-mesh's noise.", "At Mg2 the asymmetry comes out as 0.00, and 25Mg's coupling and highest NQR line as 0.169 and 0.051 MHz. Only Vzz is given as a value, and it shows only that the gradient is near zero, since in a metal so small a one may be mostly the k-mesh's noise."]}, "run_times": {"this_property": ["Our DFT code, r²SCAN single point with electric field gradients (10 atoms, 2,646 k-points): 20 s on 16 vCPUs (AMD EPYC).", "Our DFT code, r²SCAN single point with electric field gradients (10 atoms, 1,176 k-points): 30 s on 4 vCPUs (AMD EPYC).", "Our DFT code, r²SCAN single point (10 atoms, 576 k-points): 24 s on 4 vCPUs (AMD EPYC).", "Together these used 8.9 vCPU-minutes."]}}